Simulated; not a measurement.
{"formula": "Ho5Pd2In4", "space_group": "Pbam", "property": "plasma frequency and Fermi velocity", "method": {"name": "r²SCAN", "program": "Our DFT code and BoltzTraP2 26.3.1", "known_error": "In our tests on 28 metals, its plasma frequencies missed the measured ones by 13% in the median and were mostly too high, most of all in the magnets Fe and FeSn, at 1.7 and 2.6 times the measured."}, "notes": ["BoltzTraP2 interpolated the bands from 1260 irreducible k-points. The sums over the Fermi surface are at 300 K, without spin–orbit coupling. The plasma frequency is Drude's, unscreened. All electrons are taken to have one mean free path λ, which isn't calculated. Correlations that make electrons heavier are left out.", "The remaining notes are on the crystal's structure and ground state.", "Ho is calculated as trivalent, with its 4f electrons held in the core, so their moment and levels are left out. Its PAW file is pslibrary's, regenerated with an added f projector that was set by agreement with VASP."], "values": {"plasma_frequency_eV": 2.87, "rms_fermi_velocity_1e5_m_per_s": 3.52, "resistivity_times_mean_free_path_1e-16_ohm_m2": 23.7, "lowest_plasma_frequency_eV": 1.83, "highest_plasma_frequency_eV": 3.99, "resistivity_times_mean_free_path_along_best_axis_1e-16_ohm_m2": 14.5, "resistivity_times_mean_free_path_along_worst_axis_1e-16_ohm_m2": 43.8}, "structure": {"cell": {"a": 7.995, "b": 18.093, "c": 3.616}, "sites": [["Ho", "2a", 0, 0, 0], ["Ho", "4g", 0.1176, 0.4169, 0], ["Ho", "4g", 0.2438, 0.2198, 0], ["Pd", "4h", 0.0276, 0.3045, 0.5], ["In", "4h", 0.0761, 0.8504, 0.5], ["In", "4h", 0.2093, 0.5684, 0.5]], "relaxed_in": "r²SCAN", "starting_structure": "a calculated one from the Materials Project"}, "ground_state": {"method": "r²SCAN", "program": "our DFT code", "energy_above_hull_meV_per_atom": 0, "magnetic_order_without_4f_moments": "none"}, "notes_on_the_results": {"notes": ["The plasma frequency is 3.99 eV along c, 2.33 along a and 1.83 along b, with a root mean square of 2.87. On their own k-mesh, these sums have 0.60 states per eV and atom at the Fermi level.", "The resistivity times λ is 14.5 × 10⁻¹⁶ Ω m² along c, 28.8 along a and 43.8 along b, with a harmonic mean of 23.7."]}, "run_times": {"this_property": ["Our DFT code, r²SCAN single point with band energies, 10 runs (22 atoms, 96 k-points): from 27 s (bands at 40 k-points) to 2.1 min (bands at 528 k-points) on 16 vCPUs, summing to 13 min.", "BoltzTraP2, band interpolation and Boltzmann transport, 5 runs (22 atoms, 14 bands): from 4 s (40 irreducible k-points) to 15 s (1,260 irreducible k-points) on 4 vCPUs (AMD EPYC), summing to 31 s.", "Together these used 3.4 vCPU-hours."]}}